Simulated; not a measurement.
{"formula": "HfZrRh2", "space_group": "Cmcm", "property": "orbital make-up of the electronic states", "method": {"name": "r²SCAN, with Löwdin's projections of the states", "program": "our DFT code", "known_error": "In our tests on 61 crystals, our DFT code and VASP agreed within 0.05 eV on a centre and 1 point on a share nine times in ten, but another choice of orbitals often changes a share by 10 to 60% of itself, and typically moves a centre by 0.1 eV, or by 0.3 for an early metal's d and 0.7 for a metal's p."}, "notes": ["Our DFT code projects the states on free atoms' orbitals, made orthogonal by Löwdin's method, and our own script averages over energy, so counts and shares are approximate.", "A shell's centre is the mean energy of the middle 80% of its filled states, over all its element's atoms, and its marks are the means around their 10% and 90% points. Its count includes its share of the bonds, so a formally empty shell has one too.", "Energies are from the Fermi level, and states are counted down to −12 eV, or −17 for Hf 5d and Zr 4d. A shell may have gaps between its marks, so its centre is a mean and needn't be a level. Weight in a distant band can pull a mark far out, and the centre too.", "Densities of states are of both spins, and are converged to about 5%, except beside narrow peaks and in dips. Those at the Fermi level are averaged over about 0.1 eV, so beside a steep edge they take in its tail.", "The rest of the states lies in shells that aren't named, such as most elements' outer s, or in no orbital, as between the atoms. Most metals' empty p shells aren't projected on, so their neighbours' counts and shares take in part of that weight.", "These states are calculated without spin–orbit coupling, which would split Hf 5d."], "values": {"filled_shells": {"Hf 5d": {"electrons_per_atom": 2.9, "centre_eV": -3.26, "lower_mark_eV": -4.9, "upper_mark_eV": -0.7}, "Zr 4d": {"electrons_per_atom": 2.8, "centre_eV": -2.51, "lower_mark_eV": -4.4, "upper_mark_eV": -0.5}, "Rh 4d": {"electrons_per_atom": 8.3, "centre_eV": -3.2, "lower_mark_eV": -4.6, "upper_mark_eV": -1.7}}, "states_at_the_fermi_level_per_eV_per_atom": 0.37, "mean_states_per_eV_per_atom_in_ranges_from_the_fermi_level": {"−1.5 to 0 eV": 0.54, "−0.3 to 0 eV": 0.45, "0 to 0.3 eV": 0.34, "0 to 1.5 eV": 0.89}, "shares_at_the_fermi_level_percent": {"Rh 4d": 30, "Zr 4d": 24, "Hf 5d": 18, "the rest": 28}, "states_at_the_fermi_level_per_eV_per_atom_of_its_element": {"Hf 5d": 0.27, "Zr 4d": 0.36, "Rh 4d": 0.22}}, "structure": {"cell": {"a": 3.345, "b": 19.577, "c": 4.353}, "sites": [["Hf", "4c", 0, 0.0606, 0.25], ["Zr", "4c", 0, 0.8059, 0.25], ["Rh", "4c", 0, 0.4438, 0.25], ["Rh", "4c", 0, 0.6675, 0.25]], "relaxed_in": "r²SCAN", "starting_structure": "a calculated one from the Open Quantum Materials Database"}, "ground_state": {"method": "r²SCAN", "program": "our DFT code", "energy_above_hull_meV_per_atom": 0, "magnetic_order": "none"}, "notes_on_the_results": {"notes": ["Within 1.5 eV of the Fermi level the density of states, per eV and atom and averaged over about 0.1 eV, is highest (1.40) at +1.35 eV. Within 1.5 eV of the Fermi level it is lowest (0.34) at +0.10 eV."]}, "run_times": {"this_property": ["Our DFT code, r²SCAN single point with density of states (8 atoms, 968 k-points, 6,000-point k-mesh for the density of states): 63 s on 16 vCPUs (AMD EPYC)."]}}